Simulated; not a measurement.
{"formula": "HfVPd6", "space_group": "P4/mmm", "property": "magnetic ground state among collinear orders", "method": {"name": "r²SCAN", "program": "dft", "known_error": "On metals of V to Ni other than oxides and halides in our tests, it told rightly whether a magnet has a net moment or is an antiferromagnet in 82 of 96, made strong magnets' net moments 14% too large on average, and gave moments to 13 of 22 that have no magnetic order. Its competing phases and elements may have used any of our builds. Put on one zero, their energies agreed within 0.13 meV per atom in nine of ten, but about one magnetic run in fifty ended in another state."}, "notes": ["The moments are spins alone, and a site's is that within a sphere whose radius is about 0.4 of its atom's shortest bond.", "A label such as Pd2 counts that element's sites, in the structure's order.", "The values with spin–orbit coupling rest on a further run, with no atom moved and the spins started along c. All the others leave it out.", "The polarisation is averaged over about 0.1 eV.", "Moments that are too large can reverse the polarisation's sign, as they do in iron.", "In our tests r²SCAN made most magnetic metals' net moments too large, a few by over half. A weak moment can be several times too large, and even a large one may not be real."], "caution": "Some of these results are doubtful; see the notes after them.", "structure": {"cell": {"a": 3.94, "c": 7.851}, "sites": [["Hf", "1a", 0, 0, 0], ["V", "1b", 0, 0, 0.5], ["Pd", "1c", 0.5, 0.5, 0], ["Pd", "1d", 0.5, 0.5, 0.5], ["Pd", "4i", 0, 0.5, 0.2543]], "relaxed_in": "r²SCAN", "starting_structure": "a calculated one from the Alexandria database"}, "values": {"magnetic_order": "ferromagnetic", "kind_of_order_is_decided_in_this_method": true, "net_moment_μB_per_formula_unit": 1.63, "magnetisation_T": 0.16, "site_moments_μB": {"V": 1.79, "Pd2": -0.05, "Pd3": -0.03}, "spin_polarisation_at_fermi_level_percent": 59, "with_spin_orbit": {"sizes_of_spin_moments_μB": {"V": 1.83}, "net_spin_moment_μB_per_formula_unit": 1.68}, "without_it_on_the_same_k_points": {"sizes_of_spin_moments_μB": {"V": 1.85}, "net_spin_moment_μB_per_formula_unit": 1.71}, "list_of_orders": [{"order": "spins opposed in none of the V–V pairs at 3.93 Å and half at 7.87 Å", "energy_meV_per_magnetic_atom": -2.3}, {"order": "spins opposed in none of the V–V pairs at 3.93 Å and all at 7.87 Å", "energy_meV_per_magnetic_atom": -1.7}, {"order": "parallel spins", "energy_meV_per_magnetic_atom": 0}, {"order": "spins opposed in all of the V–V pairs at 3.93 Å and all at 7.87 Å", "energy_meV_per_magnetic_atom": 6.5}]}, "ground_state": {"method": "r²SCAN", "program": "dft", "energy_above_hull_meV_per_atom": 3}, "notes_on_the_results": {"notes": ["By their coarse meshes of k-points, the list's energies can be several meV off.", "This is the lowest state found from nine collinear starts. The list's distances and energies, per V, are from rougher runs with fewer k-points, on the structure relaxed from parallel spins. With the full k-points, and relaxed only where that promised a gain, the best other state lies 13.1 meV per V higher. The list leaves out further states, from +16.3 up."]}}